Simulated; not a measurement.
{"series": "XPS lines: A vacancy of Ti, in a stack of monoclinic HfO₂(010) between TiN(001) electrodes with 3.7 more O per nm², by its depth", "what_changes": "its depth. The atom with the hole differs too, as each member says", "about": "These values are gathered from the members' own records, and the series may have further members that aren't given here. A pair of members is compared in the methods that have both. The methods disagree on it if two put it in opposite orders, each by more than any stated margin, and it's otherwise too close to tell if one is within that margin. Signs are counted likewise. A percentage is null where the mean size is within the margin. Agreement between methods doesn't show that they're right.", "quantities": [{"quantity": "the change that the defect makes in an atom's N 1s binding energy, in eV", "methods_and_checks": ["XPS binding energies by ΔSCF in VASP 6.6.1, with plane waves to 420 eV and PAW potentials, in the meta-GGA r²SCAN, the meta-GGA LAK and the GGA PBEsol, each self-consistent. A binding energy is the total energy with one core electron taken from one atom, less the ground state's, with the atoms held. The valence electrons relax about the hole. The hole is spherical and has no spin, and the other core electrons are frozen, so there are no multiplets, spin–orbit splittings, satellites or widths. The structures were relaxed beforehand in our DFT code's r²SCAN. The runs have the one k-point (¼, ¼, 0), 0.2 eV of Gaussian smearing and no spin. The electron goes to the Fermi level, so the cell stays neutral. The hole's periodic images are removed by this study's own model of a Gaussian charge between grounded plates, with the oxide's calculated optical permittivity. The metal's electrons screen the hole, partly on its own atom, whose gain is counted in the bands within about 1 eV of the Fermi level. Holes are made only in the metal and within about 5.5 Å of it, since in so small a cell a further one and its images can pull the oxide's conduction band down to the Fermi level. The defect has the lowest form that a search found near its site, from starts that were built by rule or proposed by learned potentials. It's named as it was built, and its bonds show what it became. Only a few of the added and near atoms have a hole. Most near ones were picked for a bond to an added atom or for the largest change of their potential in our DFT code, so they aren't typical. The Fermi level sets its charge. Its own images are removed by that model too, with the static permittivity and a charge that is fitted to the far atoms' levels. Each binding energy is calculated as a difference from the same line in a gas, and put on an absolute scale by the measured N 1s at 405.56 eV in NH₃ (as given in Huang, J. Chem. Theory Comput., 20, 7990, 2024). A shift uses no measured value. Against measurements, this study's HSE06 values (r²SCAN's at metals) were off on average by 0.32 eV (28.4%) in 55 shifts of atoms at interfaces or defects (with the right sign in 50 of the 51 of 0.3 eV or more), 0.33 eV (12.1%) in 16 shifts between layers (with the right sign in 16 of the 16 of 0.3 eV or more) and 0.42 eV (42% of a typical shift of 1 eV) in 38 lines counted from another element's or from a metal's Fermi level. Our marks are 25% with nine right signs in ten for each of the first two groups, and 0.5 eV for the third. By those, the first misses. Without GeO₂'s values, whose miss led us to change Ge's PAW file, the first group was 0.29 eV (26.6%) off, and the first misses. 49 more measured values have no calculated one. A measured peak's assignment to a bonding is itself often inferred, and some were measured on another shell, as Ga's and Ge's 3d. As a test of the frozen core, HSE06's shifts between gas molecules were set against all-electron ΔSCF in PySCF: N 1s was, on average over 5 shifts, 0.07 eV (2%) off. Each value is one atom's, in one small model, and atoms of one bonding differ by a few tenths of an eV in a glass. The core is frozen but for the hole."], "members": [{"member": "a vacancy of Ti (built at Ti64), 4.2 Å into the electrode from the electrode's outer plane at interface 1: N52, 2.2 Å from the defect's centre, with bonds to five Ti", "r²SCAN": -0.59, "LAK": -0.61, "PBEsol": -0.57}, {"member": "a vacancy of Ti (built at Ti64), 4.2 Å into the electrode from the electrode's outer plane at interface 1: N60, 2.2 Å from the defect's centre, with bonds to five Ti", "r²SCAN": -0.6, "LAK": -0.61, "PBEsol": -0.57}, {"member": "a vacancy of Ti (built at Ti118), in the electrode's outer plane at interface 1: N88, 2.3 Å from the defect's centre, with bonds to five Ti", "note": "With the defect, Ti111 lies 1.6 Å from its own site in the clean stack; 4 bonds beyond the defect's own atoms have formed or broken, so the changes include a rearrangement of the stack.", "r²SCAN": -0.56, "LAK": -0.58, "PBEsol": -0.55}], "agreement": {"margin": 0.1, "all methods": {"on_each_member's_sign": {"agree": 3, "disagree": 0}, "on_each_pair's_order": {"agree": 0, "disagree": 0, "too_close_to_tell": 3}}, "LAK against r²SCAN": {"on_each_member's_sign": {"agree": 3, "disagree": 0}, "on_each_pair's_order": {"agree": 0, "disagree": 0, "too_close_to_tell": 3}, "mean_difference": -0.0167, "mean_absolute_difference_as_percent_of_the_mean_size": 2.9, "mean_absolute_difference_in_changes_between_members_as_percent_of_their_mean_size": null}, "PBEsol against r²SCAN": {"on_each_member's_sign": {"agree": 3, "disagree": 0}, "on_each_pair's_order": {"agree": 0, "disagree": 0, "too_close_to_tell": 3}, "mean_difference": 0.02, "mean_absolute_difference_as_percent_of_the_mean_size": 3.4, "mean_absolute_difference_in_changes_between_members_as_percent_of_their_mean_size": null}}}]}